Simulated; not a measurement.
{"formula": "TlHgF6", "space_group": "P-1", "property": "relaxed structure and formation energy", "method": {"name": "r²SCAN+rVV10", "program": "our DFT code", "known_error": "On layered crystals in our tests, it missed measured formation enthalpies by 0.08 eV per atom and volumes by 1.9% on average; but in 131 F-rich crystals, r²SCAN+rVV10, mostly without a U, made every volume smaller than the measured one, by 6% on average. Its competing phases and elements may have used any of our builds. Put on one zero, their energies agreed within 0.13 meV per atom in nine of ten, but about one magnetic run in fifty ended in another state."}, "notes": ["A learned potential took the relaxation's first steps, and DFT finished it. No distortion of lower symmetry was looked for, except any that an order of spins or orbitals brings, so the crystal may be unstable against one.", "The values with spin–orbit coupling rest on a further run, with no atom moved and the spins started along c. All the others leave it out. In our tests on six compounds, our DFT code and VASP differed by 0.01 eV per atom on average in the coupling's effect on the formation energy.", "The hull is built from a list of measured and predicted phases of these elements, in the same method. Most of those were relaxed by a learned potential and then loosely by DFT, which in a few left the potential's cell as it was.", "Without spin–orbit coupling, which lowers free atoms of Tl, Pb, Bi and Po, the cohesive energy is too high.", "A label such as F1 counts that element's sites, in the structure's order.", "The formation energy is relative to hcp Tl, solid Hg and F₂ molecules.", "Our list of phases has no other structure of this formula, so none was compared.", "Its gap is called direct or indirect in the zone of the magnetic cell, which is twice as large as the crystal's primitive cell and folds its bands.", "r²SCAN+rVV10 can choose the wrong magnetic order, or give one to a crystal that really has none."], "caution": "Some of these results are doubtful; see the notes after them.", "structure": {"cell": {"a": 4.894, "b": 5.25, "c": 5.916, "alpha": 68.96, "beta": 65.18, "gamma": 63.12}, "sites": [["Tl", "1a", 0, 0, 0], ["Hg", "1h", 0.5, 0.5, 0.5], ["F", "2i", 0.0907, 0.4113, 0.7493], ["F", "2i", 0.2401, 0.9431, 0.2356], ["F", "2i", 0.448, 0.7301, 0.7439]], "relaxed_in": "r²SCAN+rVV10", "before_relaxation": {"source": "a calculated one from the Alexandria database", "space_group": "P-1", "cell": {"a": 5.283, "b": 5.464, "c": 6.033, "alpha": 67.4, "beta": 64.18, "gamma": 63.01}, "sites": [["Tl", "1a", 0, 0, 0], ["Hg", "1h", 0.5, 0.5, 0.5], ["F", "2i", 0.1102, 0.4, 0.7468], ["F", "2i", 0.234, 0.9247, 0.2326], ["F", "2i", 0.4256, 0.7363, 0.7443]]}}, "values": {"formation_energy_eV_per_atom": -1.604, "energy_above_hull_meV_per_atom": 86, "cohesive_energy_eV_per_atom": 2.66, "band_gap_eV": 0.79, "gap_is_direct": false, "least_direct_gap_eV": 0.86, "density_g_per_cm3": 7.16, "volume_Å3_per_atom": 15.04, "magnetic_order": "antiferromagnetic", "kind_of_order_is_decided_in_this_method": true, "net_moment_μB_per_formula_unit": 0.0, "formation_energy_with_spin_orbit_eV_per_atom": -1.593, "band_gap_with_spin_orbit_eV": 0.76, "dimensions_of_bonding": 3, "is_polar": false, "nearest_neighbours_Å": {"Tl–F": 2.04, "Hg–F": 2.07}, "neighbours": {"Tl": "6 F (2 at 2.04 and 4 at 2.25 Å)", "Hg": "6 F (4 at 2.07 and 2 at 2.42 Å)", "F1": "1 Hg at 2.07 Å and 1 Tl at 2.25 Å (Hg–F–Tl 134°)", "F2": "1 Tl at 2.04 Å and 1 Hg at 2.42 Å (Tl–F–Hg 130°)", "F3": "1 Hg at 2.07 Å and 1 Tl at 2.25 Å (Hg–F–Tl 130°)"}, "shortest_distances_of_other_pairs_Å": {"Tl–Hg": 3.91}, "lowest_mixture_of_other_formulas": [{"formula": "TlF3", "space_group": "Pnma", "share_of_atoms": 0.5, "formation_energy_eV_per_atom": -2.064, "structure_is_from": "the Materials Project"}, {"formula": "HgF4", "space_group": "P2_1/c", "share_of_atoms": 0.312, "formation_energy_eV_per_atom": -1.107, "structure_is_from": "our own calculations"}, {"formula": "HgF2", "space_group": "Pnma", "share_of_atoms": 0.188, "formation_energy_eV_per_atom": -1.662, "structure_is_from": "the Materials Project"}], "energy_above_that_mixture_meV_per_atom": 86}, "notes_on_the_results": {"notes": ["Through its 6 F, Tl shares corners with 6 Hg. Through its 6 F, Hg shares corners with 6 Tl.", "The HgF₂ in the mixture lies 8 meV per atom below a measured form, which is in space group Fm-3m (COD 1010580).", "At its size, the gap in r²SCAN+rVV10 is typically 20 to 40% too narrow, by our tests, and can be under half the real one."]}, "run_times": {"relaxation_and_ground_state": ["The learned potential PET-MAD, first guess at the structure, which DFT may not use (8 atoms): 9 s on 4 vCPUs (AMD EPYC).", "Our DFT code, r²SCAN+rVV10 single point, 3 runs (8 atoms): from 18 s (80 k-points, spin-polarised) to 26 s (100 k-points, spin-polarised, light settings) on 4 vCPUs (Intel Xeon), summing to 62 s.", "Our DFT code, r²SCAN+rVV10 single point, 19 runs (spin-polarised): from 3 s (8 atoms, 120 k-points, light settings) to 12 s (16 atoms, 72 k-points, light settings) on 16 vCPUs, summing to 2.3 min.", "Our DFT code, r²SCAN+rVV10 relaxation, 3 runs (spin-polarised): from 14 s (8 atoms, 168 k-points, 12 steps) to 18 s (16 atoms, 168 k-points, 3 steps) on 16 vCPUs, summing to 47 s.", "Our DFT code, r²SCAN+rVV10 single point with band energies, 3 runs (16 atoms, spin-polarised): from 6 s (60 k-points, bands at 17 k-points) to 28 s (168 k-points, bands at 45 k-points) on 16 vCPUs, summing to 62 s.", "Our DFT code, r²SCAN+rVV10+SOC single point with band energies (16 atoms, 60 k-points, bands at 17 k-points): 31 s on 16 vCPUs (Intel Xeon).", "Together these used 79 vCPU-minutes."]}}